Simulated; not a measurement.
{"formula": "Ge2VI6", "space_group": "C2/m", "property": "magnetic ordering temperature, exchange couplings and magnons", "method": {"name": "r²SCAN+U+rVV10 (U = 1 eV on V) fit to collinear orders' energies, with a classical Monte Carlo", "program": "The DFT code and UppASD 6.0.2", "known_error": "On oxides and fluorides with a U it was mostly too low, and came within a quarter of the measured ordering temperature for 7 of 9 in our first test but only 1 of 11 in a second, where it gave 0.1 to 2 times the measured one, and it was far too high for a ferromagnetic iodide."}, "notes": ["These values belong to the calculated collinear order, which may well not be the real one, and another order would have others.", "The couplings are from the energies of collinear orders, with the relaxed crystal held. 14 runs were made, in cells of up to 36 atoms. The k-meshes have 8 to 24 points.", "The Curie–Weiss temperature is much rougher than an ordering temperature, and can have the wrong sign where couplings compete.", "A coupling's neighbours are the number of such pairs that an atom of its first site has, on average.", "With the same couplings, quantum spins S would have mean-field and Curie–Weiss temperatures (S + 1)/S times as large as these classical ones.", "With a U the couplings and magnons may still be too strong. Classical spins order too low, which can hide that in the temperature.", "The values leave out spin–orbit coupling.", "The remaining notes are on the crystal's structure and ground state.", "In our tests on five chlorides and bromides, the gap in r²SCAN with a U was up to 1.5 eV too narrow.", "r²SCAN+U+rVV10 can choose the wrong magnetic order, or give one to a crystal that really has none."], "caution": "Some of these results are doubtful; see the notes after them.", "structure": {"cell": {"a": 18.279, "b": 4.175, "c": 8.442, "beta": 103.68}, "sites": [["Ge", "4i", 0.333, 0, 0.6659], ["V", "2a", 0, 0, 0], ["I", "4i", 0.1618, 0, 0.0778], ["I", "4i", 0.1638, 0, 0.5859], ["I", "4i", 0.5006, 0, 0.7649]], "relaxed_in": "r²SCAN+U+rVV10 (U = 1 eV on V)", "starting_structure": "a calculated one from the Alexandria database"}, "values": {"curie_temperature_K": null, "mean_field_temperature_K": 19, "curie_weiss_temperature_K": 19, "model_keeps_the_order": true, "magnon_bandwidth_meV": 7.3, "mean_spins_with_what_they_induce_μB": {"V": 3.0}, "chief_couplings": [{"pair": "V–V", "distance_Å": 4.17, "neighbours": 2, "J_meV": 2.73}, {"pair": "V–V", "distance_Å": 8.35, "neighbours": 2, "J_meV": -0.27}]}, "ground_state": {"method": "r²SCAN+U+rVV10", "program": "dft", "energy_above_hull_meV_per_atom": 5, "magnetic_order": "ferromagnetic", "kind_of_order_is_decided_in_this_method": false}, "notes_on_the_results": {"notes": ["They are fitted to E = −Σ J e·e over pairs of unit vectors, so a positive J favours parallel spins. There are 4 couplings, out to 9.4 Å, which take in those of longer bonds. Of the couplings, 2 are too small to tell from none, and taken as none. The fit misses the energies by 0.10 meV per spin, where those energies span 5.7 meV per spin. So large a misfit could hide weak couplings that matter, so the results are rough.", "All of one atom's couplings add up to: V +4.93 meV.", "In the model this order is stable against every small turn, so no spiral, canting or other order lies lower.", "In a classical Monte Carlo (UppASD) it orders at 0.51 K, against 19 K in mean field. Its couplings of over a twentieth of the strongest join the spins only into chains. The Monte Carlo's figure then rests on what little holds the order together, and on the shape of the sample that was simulated, so it isn't given as a value. Whether and where the real crystal orders would also depend on quantum fluctuations and on the anisotropy, which is left out.", "The magnons are from linear spin-wave theory without anisotropy, and some spins twist almost freely, at least in one direction, so no stiffness is given for the long waves.", "The remaining notes are on the crystal's structure and ground state.", "The magnetic order is undecided, since the lowest states are too close to rank with confidence.", "The gap depends on the order: in r²SCAN+U+rVV10 and on the same k-points, another state, with opposed spins and no net moment, has a gap that is 0.18 eV wider."]}, "run_times": {"this_property": ["r²SCAN+U+rVV10 single point, 14 runs (spin-polarised): from 10 s (36 atoms, 8 k-points) to 31 s (18 atoms, 18 k-points) on 16 vCPUs, summing to 4.2 min.", "UppASD, classical Heisenberg Monte Carlo temperature scan with the model's ground state and spin waves (1 spin and 2 couplings per cell, supercells of some thousands of spins): 29 s on 16 vCPUs (AMD EPYC).", "Together these used 75 vCPU-minutes."]}}